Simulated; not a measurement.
{"formula": "K2Ag2HgCl6", "space_group": "C2/m", "property": "Bader charges", "method": {"name": "r²SCAN+rVV10, with Bader's analysis of the density", "program": "our DFT code", "known_error": "In our tests on over 100 crystals, our DFT code's and VASP's mean charges of an element differed by 0.01 e in the median, and by about 0.3 e at most, in perchlorates, where our DFT code's match a calculation with all the electrons."}, "notes": ["Sites are numbered by element in the order of the structure's list, and are given only where an element's atoms differ by 0.05 e or more.", "A Bader charge is not an oxidation state: in a salt it's usually smaller, and in an alloy it also counts how the atoms share the space.", "Our own script averages the atoms' charges, and gives any maximum of the density on a bond between two like atoms of a non-metal or metalloid to those atoms.", "The values leave out spin–orbit coupling.", "The remaining notes are on the crystal's structure and ground state.", "r²SCAN+rVV10 puts Cu's and Ag's filled d levels too high, so such a compound's gap is typically 1 to 2 eV too narrow, and can close."], "values": {"mean_charges_e": {"K": 0.85, "Ag": 0.6, "Hg": 0.91, "Cl": -0.63}, "charges_of_unlike_sites_e": {"Cl1": -0.56, "Cl2": -0.67}, "mean_basin_volumes_Å3": {"K": 20.3, "Ag": 20.7, "Hg": 21.0, "Cl": 29.9}}, "structure": {"cell": {"a": 7.336, "b": 12.867, "c": 6.475, "beta": 109.03}, "sites": [["K", "4g", 0, 0.3385, 0], ["Ag", "4h", 0, 0.1862, 0.5], ["Hg", "2a", 0, 0, 0], ["Cl", "4i", 0.196, 0, 0.7593], ["Cl", "8j", 0.2321, 0.1618, 0.2765]], "relaxed_in": "r²SCAN+rVV10", "starting_structure": "a calculated one from the Alexandria database"}, "ground_state": {"method": "r²SCAN+rVV10", "program": "our DFT code", "energy_above_hull_meV_per_atom": 45, "magnetic_order": "none"}, "notes_on_the_results": {"notes": ["The basins leave out 2% of the cell, where the density is under 0.001 electrons per bohr³."]}, "run_times": {"this_property": ["Our DFT code, r²SCAN+rVV10 single point with Bader charges (11 atoms, 135 k-points): 14 s on 16 vCPUs (Intel Xeon)."]}}